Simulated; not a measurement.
{"formula": "BaLaCoO4", "space_group": "Cm", "property": "magnetic ordering temperature, exchange couplings and magnons", "method": {"name": "r²SCAN linear response, with a classical Monte Carlo", "program": "The DFT code and UppASD 6.0.2", "known_error": "For each of ten metals of 3d elements in our tests, it gave too high an ordering temperature, by a factor of up to two, and for SrFeO₃ by four."}, "notes": ["These values belong to the calculated collinear order, which may well not be the real one, and another order would have others.", "The spins are turned slightly, with all the electrons free to relax, and the energy is mapped on E = −Σ J e·e over pairs of unit vectors, so a positive J favours parallel spins.", "The response is on a k-mesh of 945 points, with 82 empty bands and a smearing of 0.1 eV.", "The response leaves out the U with which the crystal was relaxed.", "The model leaves out anisotropy, which can hold a collinear order against a small gain.", "The Curie–Weiss temperature is much rougher than an ordering temperature, and can have the wrong sign where couplings compete.", "A coupling's neighbours are the number of such pairs that an atom of its first site has, on average.", "The remaining notes are on the crystal's structure and ground state.", "r²SCAN+U can choose the wrong magnetic order, or give one to a crystal that really has none.", "With a U, an order of the d orbitals can distort a crystal far more than it really does."], "caution": "Some of these results are doubtful; see the notes after them.", "values": {"curie_temperature_K": null, "mean_field_temperature_K": null, "curie_weiss_temperature_K": 607, "model_keeps_the_order": false, "magnon_bandwidth_meV": null, "mean_spins_with_what_they_induce_μB": {"Co": 2.0}, "chief_couplings": [{"pair": "Co–Co", "distance_Å": 3.92, "neighbours": 4, "J_meV": 45.3}, {"pair": "Co–Co", "distance_Å": 5.53, "neighbours": 2, "J_meV": -2.3}, {"pair": "Co–Co", "distance_Å": 5.55, "neighbours": 2, "J_meV": -2.5}, {"pair": "Co–Co", "distance_Å": 6.98, "neighbours": 2, "J_meV": -0.6}, {"pair": "Co–Co", "distance_Å": 6.98, "neighbours": 4, "J_meV": -0.1}, {"pair": "Co–Co", "distance_Å": 7.83, "neighbours": 4, "J_meV": -2.9}, {"pair": "Co–Co", "distance_Å": 11.75, "neighbours": 4, "J_meV": -2.3}]}, "structure": {"cell": {"a": 5.547, "b": 5.532, "c": 6.973, "beta": 113.15}, "sites": [["Ba", "2a", 0, 0, 0], ["La", "2a", 0.2861, 0, 0.5625], ["Co", "2a", 0.6467, 0, 0.2872], ["O", "2a", 0.4727, 0, 0.9388], ["O", "2a", 0.7985, 0, 0.601], ["O", "4b", 0.4059, 0.2498, 0.3081]], "relaxed_in": "r²SCAN+U (U = 2.3 eV on Co)", "starting_structure": "a calculated one from the Alexandria database"}, "ground_state": {"method": "r²SCAN+U", "program": "dft", "energy_above_hull_meV_per_atom": 54, "magnetic_order": "ferromagnetic", "kind_of_order_is_decided_in_this_method": false}, "notes_on_the_results": {"notes": ["An oxide or a halide without a gap is often a false metal, whose couplings can be far from the real crystal's.", "In this calculation it is a metal.", "All of one atom's couplings add up to: Co +157 meV. The model fades them out between 7 and 14 Å, and each sum is of the faded ones, though the chief couplings are given whole.", "Cooled in UppASD, the model ends in another collinear order, 1.8 meV per spin below this order. That gain is 2.3% of the cooled state's energy. In that state the Co–Co pairs at 6.98 Å that are parallel in this order have a mean cosine of −1.00, and the Co–Co pairs at 8.90 Å that are parallel in this order have a mean cosine of −1.00.", "In a classical Monte Carlo (UppASD) the cooled state orders at 276 K, against 621 K in mean field. Since that state isn't the collinear order that was calculated, neither of its temperatures is given as a value.", "The remaining notes are on the crystal's structure and ground state.", "The crystal's structure is within 0.1 Å of space group I4mm.", "The crystal's relaxation began in space group I4mm with 7 atoms in the primitive cell, and didn't keep that symmetry.", "The crystal lies 54 meV per atom above another structure of this formula, one built by analogy with a form of BaLaGaO₄, in space group P2_12_12_1.", "The magnetic order is undecided, since the lowest states are too close to rank with confidence.", "The crystal comes out as a metal with its U, which suits insulators: a U favours moments, and an order of charges or orbitals that would open a gap can be missed."]}, "run_times": {"this_property": ["r²SCAN single point (7 atoms, 144 k-points, spin-polarised, light settings): 22 s on 4 vCPUs (AMD EPYC).", "r²SCAN single point with exchange couplings (7 atoms, 945 k-points, spin-polarised): 12 min on 16 vCPUs (AMD EPYC).", "UppASD, classical Heisenberg Monte Carlo temperature scan with the model's ground state (1 spin and 59 couplings per cell, supercells of some thousands of spins): 30 s on 16 vCPUs (AMD EPYC).", "Together these used 3.3 vCPU-hours."]}}